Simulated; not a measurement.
{"formula": "Ba2CaB2S6", "space_group": "C2/m", "property": "effective masses", "method": {"name": "r²SCAN without spin–orbit coupling or phonons, as the bare bands' conductivity masses, averaged over each edge's carriers at 300 K", "program": "The DFT code and BoltzTraP2 26.3.1", "known_error": "In our tests against HSE06 with spin–orbit coupling, r²SCAN's mean masses were 8% off for the electrons of 12 semiconductors and 13% off for the holes of nine, which were mostly too light."}, "notes": ["A carrier's mass is the harmonic mean over directions.", "The distance to the next band is the least at one k-point, among the states within 0.1 eV of the edge.", "Coordinates of k are in the reciprocal axes of the conventional cell.", "The remaining notes are on the crystal's structure and ground state.", "The gap in r²SCAN is typically 20 to 30% too narrow, by our tests."], "values": {"electron_mass_mₑ": 1.0, "electron_masses_by_direction_mₑ": {"along b": 0.73, "at 10° from the normal to the ab plane": 0.75, "at 10° from a": 3.7}, "electron_density_of_states_mass_mₑ": 1.1, "effective_density_of_conduction_states_at_300_K_per_cm3": 3e+19, "conduction_bottom_at": "Γ", "distance_to_the_next_conduction_band_eV": 0.55, "hole_mass_mₑ": 0.9, "hole_masses_by_direction_mₑ": {"along b": 0.47, "at 7° from a": 0.84, "at 7° from the normal to the ab plane": 22}, "hole_density_of_states_mass_mₑ": 2.7, "effective_density_of_valence_states_at_300_K_per_cm3": 1.1e+20, "valence_top_at": "near k = (0.1, 0, −0.3)", "distance_to_the_next_valence_band_eV": 0.0}, "structure": {"cell": {"a": 11.569, "b": 6.582, "c": 8.014, "beta": 119.38}, "sites": [["Ba", "4i", 0.2086, 0, 0.7064], ["Ca", "2a", 0, 0, 0], ["B", "4i", 0.4525, 0, 0.2498], ["S", "4i", 0.2747, 0, 0.1555], ["S", "8j", 0.0442, 0.2624, 0.2982]], "relaxed_in": "r²SCAN", "starting_structure": "a calculated one from the Open Quantum Materials Database"}, "ground_state": {"method": "r²SCAN", "program": "dft", "energy_above_hull_meV_per_atom": 31, "magnetic_order": "none"}, "run_times": {"this_property": ["r²SCAN single point with band energies, 2 runs (11 atoms, 36 k-points): 7 s (bands at 1 k-point) and 13 s (bands at 58 k-points) on 4 vCPUs (AMD EPYC).", "r²SCAN single point with band energies, 5 runs (11 atoms, 36 k-points): from 10 s (bands at 187 k-points) to 18 s (bands at 281 k-points) on 16 vCPUs (AMD EPYC), summing to 66 s.", "BoltzTraP2, band interpolation and Boltzmann transport (11 atoms, 5 bands, 750 irreducible k-points): 22 s on 4 vCPUs (AMD EPYC).", "Together these used 20 vCPU-minutes."]}}